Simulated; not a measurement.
{"formula": "Pb2OBrF", "space_group": "Cmme", "property": "Bader charges", "method": {"name": "r²SCAN, with Bader's analysis of the density", "program": "our DFT code", "known_error": "In our tests on over 100 crystals, our DFT code's and VASP's mean charges of an element differed by 0.01 e in the median, and by about 0.3 e at most, in perchlorates, where our DFT code's match a calculation with all the electrons."}, "notes": ["A Bader charge is not an oxidation state: in a salt it's usually smaller, and in an alloy it also counts how the atoms share the space.", "Our own script averages the atoms' charges, and gives any maximum of the density on a bond between two like atoms of a non-metal or metalloid to those atoms.", "The values leave out spin–orbit coupling.", "The remaining notes are on the crystal's structure and ground state.", "The gap in r²SCAN is typically 20 to 30% too narrow, by our tests.", "With spin–orbit coupling a gap in r²SCAN is usually too narrow, so it needn't be nearer the real one than the gap without."], "structure": {"cell": {"a": 5.829, "b": 12.969, "c": 5.844}, "sites": [["Pb", "8m", 0, 0.0985, 0.2203], ["O", "4a", 0.25, 0, 0], ["Br", "4g", 0, 0.25, 0.7695], ["F", "4b", 0.25, 0, 0.5]], "relaxed_in": "r²SCAN", "starting_structure": "a calculated one from the Materials Project"}, "values": {"mean_charges_e": {"Pb": 1.38, "O": -1.24, "Br": -0.72, "F": -0.81}, "mean_basin_volumes_Å3": {"Pb": 23.3, "O": 14.0, "Br": 35.5, "F": 14.3}}, "ground_state": {"method": "r²SCAN", "program": "our DFT code", "energy_above_hull_meV_per_atom": 0, "magnetic_order": "none"}, "run_times": {"this_property": ["Our DFT code, r²SCAN single point with Bader charges (10 atoms, 200 k-points): 29 s on 4 vCPUs (Intel Xeon)."]}}